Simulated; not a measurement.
{"formula": "SrFePtO6", "space_group": "P312", "property": "effective masses", "method": {"name": "r²SCAN without spin–orbit coupling or phonons, as the bare bands' conductivity masses, averaged over each edge's carriers at 300 K", "program": "The DFT code and BoltzTraP2 26.3.1"}, "notes": ["A carrier's mass is the harmonic mean over directions.", "The distance to the next band is the least at one k-point, among the states within 0.1 eV of the edge.", "The masses are averaged over magnetic domains.", "The moments are held in their order, which a real crystal may have lost at 300 K. Another order, even of nearly the same energy, can halve or double a heavy mass.", "The remaining notes are on the crystal's structure and ground state.", "With spin–orbit coupling a gap in r²SCAN is usually too narrow, so it needn't be nearer the real one than the gap without.", "r²SCAN can choose the wrong magnetic order, or give one to a crystal that really has none."], "caution": "Some of these results are doubtful; see the notes after them.", "structure": {"cell": {"a": 5.059, "c": 5.377}, "sites": [["Sr", "1a", 0, 0, 0], ["Fe", "1d", "1/3", "2/3", 0.5], ["Pt", "1f", "2/3", "1/3", 0.5], ["O", "6l", 0.0181, 0.3837, 0.6938]], "relaxed_in": "r²SCAN", "starting_structure": "a calculated one from the Alexandria database"}, "values": {"electron_mass_mₑ": 3.8, "electron_masses_by_direction_mₑ": {"in the ab plane": 2.8, "along c": 12}, "electron_density_of_states_mass_mₑ": 8.7, "effective_density_of_conduction_states_at_300_K_per_cm3": 6.4e+20, "distance_to_the_next_conduction_band_of_its_spin_eV": 0.84, "hole_mass_mₑ": 5.7, "hole_masses_by_direction_mₑ": {"in the ab plane": 4.2, "along c": 20}, "hole_density_of_states_mass_mₑ": 10, "effective_density_of_valence_states_at_300_K_per_cm3": 8.3e+20, "distance_to_the_next_valence_band_of_its_spin_eV": 0.01}, "ground_state": {"method": "r²SCAN", "program": "dft", "energy_above_hull_meV_per_atom": 51, "magnetic_order": "antiferromagnetic", "kind_of_order_is_decided_in_this_method": false}, "notes_on_the_results": {"notes": ["Spin–orbit coupling, which is left out, takes much of r²SCAN's gap, so the real masses may be far from these, and even several times lighter.", "The gap of these bands, 0.18 eV, is well under HSE06's, 0.62, but HSE06 can overstate the gaps of such compounds, so either may be the nearer.", "The real crystal may be a metal, without these band edges.", "The magnetic cell is twice as large as the crystal's primitive cell. That folds the bands, so the next band can be the same one, brought from another wavevector.", "The remaining notes are on the crystal's structure and ground state.", "The magnetic order is undecided, since the states that were compared may fill their orbitals differently.", "In its magnetic order, a distortion strains the crystal by up to 0.9% and shifts atoms by up to 0.01 Å, which is averaged out in the structure that is given.", "Without a U, the gap in r²SCAN of a compound with moments on an open d shell can be several times too narrow."], "on_the_method": {"known_error": "We have no test on magnets or on bands as narrow as its electrons' and holes', whose masses depend strongly on the functional, and whose real carriers often hop as small polarons."}}, "run_times": {"this_property": ["r²SCAN single point with band energies, 5 runs (18 atoms, 500 k-points, spin-polarised): from 74 s (bands at 73 k-points) to 1.9 min (bands at 320 k-points) on 16 vCPUs (AMD EPYC), summing to 8.3 min.", "BoltzTraP2, band interpolation and Boltzmann transport (18 atoms, 10 bands, 405 irreducible k-points): 13 s on 4 vCPUs (AMD EPYC).", "Together these used 2.2 vCPU-hours."]}}